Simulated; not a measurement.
{"formula": "MnAsSe4", "space_group": "C2/m", "property": "magnetic moments under pressure", "method": {"name": "r²SCAN+rVV10, from cells of slightly less and more volume with the shape and atoms relaxed, at 0 K", "program": "dft", "known_error": "In our tests of r²SCAN on three strongly magnetic metals, the net moment's fall with pressure was within 12% of the measured one in two of them, but three times too small in YFe₂, and in 29 crystals whose d ln m/d ln V was 1 or more, another meta-GGA found no magnetic order in half, and typically differed by a factor of two in the rest."}, "notes": ["Its molecules, chains or layers are only weakly bound to one another, so the modulus, and any slope per GPa, is rough.", "The remaining notes are on the crystal's structure and ground state.", "Without a U, r²SCAN+rVV10 can turn an insulating sulfide or selenide with moments into a metal, as r²SCAN did GaV₄S₈ in our tests, though most such metals had no gap in HSE06 either.", "r²SCAN+rVV10 can give a metal moments that are too large, or that the real one lacks, and can choose the wrong order."], "structure": {"cell": {"a": 12.025, "b": 3.58, "c": 6.277, "beta": 99.12}, "sites": [["Mn", "2a", 0, 0, 0], ["As", "2d", 0, 0.5, 0.5], ["Se", "4i", 0.124, 0, 0.3515], ["Se", "4i", 0.3813, 0, 0.1194]], "relaxed_in": "r²SCAN+rVV10", "starting_structure": "a calculated one from the Alexandria database"}, "values": {"log_moment_slope_with_log_volume": 0.32, "hydrostatic_bulk_modulus_GPa": 30.3}, "ground_state": {"method": "r²SCAN+rVV10", "program": "dft", "energy_above_hull_meV_per_atom": 46, "magnetic_order": "ferromagnetic"}, "notes_on_the_results": {"notes": ["With 2% less and more volume (steps of 0.02 in ln V), and the shape and atoms relaxed, in the same magnetic order, the pressure changes by +0.67 and −0.54 GPa, which is a bulk modulus of 30.3 GPa. Each 1% of volume changes a by 0.77%, b by 0.12% and c by 0.10%, and the angles too.", "The integral of the spin density's size, which is 0.69 μB per atom, changes by −0.68% when squeezed and by +0.60% when stretched, so d ln m/d ln V is 0.32. The net moment changes by +0.003 and −0.003 μB per formula unit."]}, "run_times": {"this_property": ["r²SCAN+rVV10 relaxation in a fixed cell, 7 runs (6 atoms, 756 k-points, spin-polarised): from 29 s (2 steps) to 56 s (4 steps) on 16 vCPUs (AMD EPYC), summing to 4.7 min."]}}